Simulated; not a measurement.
{"formula": "YAuO2", "space_group": "R-3m", "property": "electronic permittivity and Born charges", "method": {"name": "HSE06 perturbation theory, with the ions held, on the structure from r²SCAN", "program": "dft", "known_error": "In our tests of HSE06 on 19 crystals without moments, the electronic permittivity was typically 2% from the measured one, and at worst 35% too low."}, "notes": ["The indices and the reflectance, at normal incidence, hold well below the gap and above the vibrations, and the polarisability is by Clausius and Mossotti's relation. A single permittivity is a mean over directions, and the single index and the reflectance follow from the mean electronic permittivity. The principal indices are listed lowest first, and the birefringence is their spread.", "Tensors have x along a and y in the plane of a and b, and a Born tensor is that of the atom at its site's listed position, with a row for each direction of the field.", "The structure's stability wasn't tested in HSE06.", "The values leave out spin–orbit coupling.", "The remaining notes are on the crystal's structure and ground state.", "In our tests on compounds of Rh, Ir, Pd, Pt or Au with oxygen or a halogen, the gap in r²SCAN was typically 30 to 50% narrower than HSE06's, which may itself be too wide.", "With spin–orbit coupling a gap in r²SCAN is usually too narrow, so it needn't be nearer the real one than the gap without."], "values": {"electronic_permittivity": 4.73, "refractive_index": 2.17, "principal_refractive_indices": [2.102, 2.209, 2.209], "birefringence": 0.107, "reflectance_below_the_gap": 0.137, "electronic_polarisability_Å3_per_formula_unit": 8.73, "electronic_permittivity_tensor": [[4.88, 0, 0], [0, 4.88, 0], [0, 0, 4.42]], "born_charges_e": [{"site": "Y", "mean": 4.02, "tensor": [[4.19, 0, 0], [0, 4.19, 0], [0, 0, 3.69]]}, {"site": "Au", "mean": 0.47, "tensor": [[-0.23, 0, 0], [0, -0.23, 0], [0, 0, 1.86]]}, {"site": "O", "mean": -2.24, "tensor": [[-1.98, 0, 0], [0, -1.98, 0], [0, 0, -2.77]]}]}, "structure": {"cell": {"a": 3.556, "c": 18.08}, "sites": [["Y", "3a", 0, 0, 0], ["Au", "3b", 0, 0, 0.5], ["O", "6c", 0, 0, 0.3883]], "relaxed_in": "r²SCAN", "starting_structure": "a calculated one from the Alexandria database"}, "ground_state": {"method": "r²SCAN", "program": "dft", "energy_above_hull_meV_per_atom": 60, "magnetic_order": "none"}, "run_times": {"this_property": ["HSE06 single point (4 atoms, 32 k-points): 7 s on 16 vCPUs (Intel Xeon).", "HSE06 DFPT permittivity and Born charges with their ground state (4 atoms, 32 k-points, 256-point k-mesh for the field's response in a reduced basis, 864-point k-mesh for the sum of the electric susceptibility, 48-point k-mesh for the exact exchange in that response): 3.2 min on 16 vCPUs (AMD EPYC).", "Together these used 53 vCPU-minutes."]}}